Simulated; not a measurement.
{"formula": "SbAs3Se6", "space_group": "P2_1/m", "property": "point defect", "of": {"defect": "Sb on As's site", "site": ["As", "2e", 0.9143, 0.25, 0.1488]}, "method": {"name": "HSE06 supercell at one k-point, with the atoms held where r²SCAN+rVV10 left them after a search in PBEsol, and corrected for its size", "program": "VASP 6.6.1, with our DFT code for the band gap and the permittivities, and pydefect 0.10.1 for the correction", "known_error": "This sort of defect wasn't checked systematically, but donors' levels deeper than 0.1 eV were 0.3 eV from measured ones on average, and anion vacancies' 0.5 eV."}, "notes": ["Charges from +2 to −2 were calculated, in a supercell of 60 atoms whose images lie 11.4 Å apart. There, at one mean-value k-point, away from Γ, VASP relaxed 15 defect structures with PBEsol, and then, with r²SCAN+rVV10, the best at each charge that the defect held. A relaxation stops, often at its first step in the second functional, once it is predicted to gain under 4 meV more in the first or 8 meV in the second, and that gain is counted. One that runs out of steps may have up to 50 meV left. The size correction (after Kumagai and Oba) uses a static permittivity of 16 to 118 by axis. Of three sites it is on the one that is lowest at a charge of 0, by 0.07 and 0.15 eV in PBEsol. Its other charges were started only there, and on another site its levels may differ.", "An electron that might trap itself beside it wasn't sought. Only the nearest neighbours are listed, so longer bonds may be left out.", "The remaining notes are on the crystal's structure and ground state.", "Without spin–orbit coupling, a narrow gap in r²SCAN+rVV10 of a compound of Sb, Te, Hg or Tl can be too wide as well as too narrow."], "values": {"host_band_gap_eV": 0.94, "stable_charges": [0], "transition_levels": []}, "structure": {"cell": {"a": 11.642, "b": 3.809, "c": 12.126, "beta": 107.32}, "sites": [["Sb", "2e", 0.1679, 0.25, 0.4781], ["As", "2e", 0.3645, 0.25, 0.947], ["As", "2e", 0.5882, 0.25, 0.6299], ["As", "2e", 0.9143, 0.25, 0.1488], ["Se", "2e", 0.14, 0.25, 0.9928], ["Se", "2e", 0.2532, 0.25, 0.2959], ["Se", "2e", 0.5602, 0.25, 0.8944], ["Se", "2e", 0.6041, 0.25, 0.437], ["Se", "2e", 0.7385, 0.25, 0.2149], ["Se", "2e", 0.984, 0.25, 0.6312]], "relaxed_in": "r²SCAN+rVV10", "starting_structure": "a calculated one from the Alexandria database"}, "ground_state": {"method": "r²SCAN+rVV10", "program": "our DFT code", "energy_above_hull_meV_per_atom": 27, "magnetic_order": "none"}, "notes_on_the_results": {"notes": ["VASP then ran HSE06 on one of the defect's structures and on the perfect cell, with the atoms held. Those are the states that were stable in r²SCAN or might become so, and the hybrid hasn't tested any other charge. The valence-band top is the perfect cell's highest level, moved by r²SCAN's step from its k-point to the true top, and the gap of 0.9 eV is HSE06's by our DFT code. These values leave out spin–orbit coupling, which narrows the ground state's gap by 0.02 eV.", "The defect is neutral at every Fermi level, with no level found in the gap. No positive state was found to be stable in the gap. No negative state was found to be stable in the gap.", "Counting from the valence-band top, the study from r²SCAN+rVV10's energies, in the same gap, has no level in the gap.", "At a charge of 0, it has 3 Se at 2.63 to 2.72 Å, where As had 3 Se at 2.41 to 2.52 Å."]}, "run_times": {"this_property": ["Our DFT code, r²SCAN single point (20 atoms, 18 k-points): 13 s on 4 vCPUs (AMD EPYC).", "Our DFT code, r²SCAN single point (20 atoms, 72 k-points): 13 s on 16 vCPUs (AMD EPYC).", "Our DFT code, r²SCAN single point with band energies, 3 runs (20 atoms, 48 k-points): from 11 s (bands at 24 k-points) to 31 s (bands at 92 k-points) on 16 vCPUs (AMD EPYC), summing to 55 s.", "Our DFT code, r²SCAN single point with band energies (20 atoms, 42 k-points, bands at 4 k-points): 30 s on 4 vCPUs (AMD EPYC).", "Our DFT code, HSE06 single point with band energies (20 atoms, 36 k-points, bands at 5 k-points): 81 min on 32 vCPUs (AMD EPYC).", "Our DFT code, r²SCAN DFPT Γ-point phonons, permittivity and Born charges with their ground state (20 atoms, 72 k-points, further k-points of its own for the field's response): 9.3 min on 16 vCPUs (AMD EPYC).", "Our DFT code, r²SCAN DFPT Γ-point phonons with their ground state (20 atoms, 320 k-points): 11 min on 16 vCPUs (AMD EPYC).", "pydefect, finite-size charge corrections, 13 runs: 2 to 4 s each on 4 vCPUs, summing to 33 s.", "Its runs, timed or not, include those on the perfect crystal, and the semilocal search for the defect's structures."]}}